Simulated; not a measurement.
{"formula": "Pd14AgSn", "space_group": "P4/mmm", "property": "electric field gradients and quadrupole couplings", "method": {"name": "r²SCAN", "program": "our DFT code", "known_error": "In our tests on 74 crystals, 83 quadrupole couplings of various elements lay typically 10% from the measured ones, and within 25% four times in five, though small ones can be far off."}, "notes": ["The gradients are for atoms at rest. Vzz is the tensor's principal value of largest size. A coupling is the size of eQVzz/h, for the isotope's tabulated quadrupole moment Q (Stone, IAEA, INDC(NDS)-0833, 2021). A site's number counts its element's sites in the structure's order.", "Spin–orbit coupling is left out, which can move the gradients at and beside Sn. In our tests it moved some heavy elements' by next to nothing, and Bi's in Bi₂Se₃ by over half."], "caution": "Some of these results are doubtful; see the notes after them.", "structure": {"cell": {"a": 5.573, "c": 7.883}, "sites": [["Pd", "1a", 0, 0, 0], ["Pd", "1c", 0.5, 0.5, 0], ["Pd", "2e", 0, 0.5, 0.5], ["Pd", "2f", 0, 0.5, 0], ["Pd", "8r", 0.2508, 0.2508, 0.2482], ["Ag", "1b", 0, 0, 0.5], ["Sn", "1d", 0.5, 0.5, 0.5]], "relaxed_in": "r²SCAN", "starting_structure": "a calculated one from the Alexandria database"}, "values": {"sites": {"Pd1": {"Vzz_1e21_V_per_m2": -3.26, "asymmetry": 0.0, "Vzz_axis": "along c", "isotope": "105Pd", "quadrupole_coupling_size_MHz": 52.0, "highest_NQR_line_MHz": 15.6}, "Pd2": {"Vzz_1e21_V_per_m2": -3.71, "asymmetry": 0.0, "Vzz_axis": "along c", "isotope": "105Pd", "quadrupole_coupling_size_MHz": 59.1, "highest_NQR_line_MHz": 17.7}, "Pd3": {"Vzz_1e21_V_per_m2": 4.0, "asymmetry": 0.06, "Vzz_axis": "at right angles to c (towards a neighbouring Sn)", "isotope": "105Pd", "quadrupole_coupling_size_MHz": 63.8, "highest_NQR_line_MHz": 19.1}, "Pd4": {"Vzz_1e21_V_per_m2": 0.57, "asymmetry": 0.5, "Vzz_axis": "at right angles to c (towards a neighbouring Pd)", "isotope": "105Pd", "quadrupole_coupling_size_MHz": 9.04, "highest_NQR_line_MHz": 2.59}, "Pd5": {"Vzz_1e21_V_per_m2": -1.5, "asymmetry": 0.8, "Vzz_axis": "along its bonds to Ag and Pd", "isotope": "105Pd", "quadrupole_coupling_size_MHz": 23.9, "highest_NQR_line_MHz": 6.53}, "Ag": {"Vzz_1e21_V_per_m2": 0.25, "asymmetry": 0.0}, "Sn": {"Vzz_1e21_V_per_m2": -1.34, "asymmetry": 0.0}}}, "ground_state": {"method": "r²SCAN", "program": "our DFT code", "energy_above_hull_meV_per_atom": 6, "magnetic_order": "none"}, "notes_on_the_results": {"notes": ["At Pd4, a coarser mesh of k-points changes the gradient by 21%.", "By Löwdin's projections, Pd1's d orbitals hold 9.34 electrons, and dxy + dx²−y² − (dxz + dyz)/2 − dz² is −0.07, with z along the axis of Vzz; Pd2's d orbitals hold 9.32 electrons, and dxy + dx²−y² − (dxz + dyz)/2 − dz² is −0.07, with z along the axis of Vzz; Pd3's d orbitals hold 9.36 electrons, and dxy + dx²−y² − (dxz + dyz)/2 − dz² is +0.05, with z along the axis of Vzz. These counts move charge from anions to cations, so they compare only between sites with like neighbours, and to about 0.03 electron. A positive imbalance makes Vzz more positive, but uneven p orbitals, which aren't counted, often outweigh it.", "The gradient at Pd1, Pd2, Pd3, Pd4 and Pd5 is what is left of large parts that cancel. In our repeats of gradients over 0.3 × 10²¹ V/m² that passed our other checks, our DFT code's and VASP's sizes differed by over a quarter at 3 of 36 sites of Pd and 12 of 55 of Pt.", "At Ag and Sn, a coarser mesh of k-points may change the gradient by up to a quarter, or by 0.04 × 10²¹ V/m² where it is small."]}, "run_times": {"this_property": ["Our DFT code, r²SCAN single point with electric field gradients (16 atoms, 768 k-points): 14 s on 16 vCPUs (AMD EPYC).", "Our DFT code, r²SCAN single point with electric field gradients (16 atoms, 392 k-points): 30 s on 4 vCPUs (AMD EPYC).", "Our DFT code, r²SCAN single point (16 atoms, 864 k-points): 30 s on 16 vCPUs (AMD EPYC).", "Together these used 14 vCPU-minutes."]}}